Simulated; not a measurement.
{"formula": "Rb3Ce2PaTe6", "space_group": "C2/m", "property": "orbital make-up of the electronic states", "method": {"name": "r²SCAN+rVV10, with Löwdin's projections of the states", "program": "our DFT code", "known_error": "In our tests on 61 crystals, our DFT code and VASP agreed within 0.05 eV on a centre and 1 point on a share nine times in ten, but another choice of orbitals often changes a share by 10 to 60% of itself, and typically moves a centre by 0.1 eV, or by 0.3 for an early metal's d and 0.7 for a metal's p."}, "notes": ["Our DFT code projects the states on free atoms' orbitals, made orthogonal by Löwdin's method, and our own script averages over energy, so counts and shares are approximate.", "A shell's centre is the mean energy of the middle 80% of its filled states, over all its element's atoms, and its marks are the means around their 10% and 90% points. Its count includes its share of the bonds, so a formally empty shell has one too.", "Energies are from the Fermi level, and states are counted down to −12 eV, or −17 for Rb 4p, Ce 5d, Pa 6d, Te 5s and Te 5p. A shell may have gaps between its marks, so its centre is a mean and needn't be a level. Weight in a distant band can pull a mark far out, and the centre too.", "In reality the 5f states of Pa are much changed by spin–orbit coupling and by correlation, which are left out, so their figures are only a rough guide.", "Densities of states are of both spins, and are converged to about 5%, except beside narrow peaks and in dips. Those at the Fermi level are averaged over about 0.1 eV, so beside a steep edge they take in its tail.", "The empty d shell of Rb isn't projected on, though those of Ca, Sr and Ba are. So the other atoms' figures take in part of that weight, and can read up to about a fifth higher than they would beside one of those three.", "The rest of the states lies in shells that aren't named, such as most elements' outer s, or in no orbital, as between the atoms. Most metals' empty p shells aren't projected on, so their neighbours' counts and shares take in part of that weight.", "The d shells of Ce and Pa are wide enough to take in part of the neighbours' states, so their weight in the filled states and at the Fermi level can be too high.", "These states are calculated without spin–orbit coupling, which would split Ce 4f, Rb 4p and Te 5p.", "The remaining notes are on the crystal's structure and ground state.", "Few compounds of Pa have been made, so a missing competing phase is likelier than usual.", "r²SCAN leaves the 4f electron of trivalent Ce at the Fermi level, which can make an insulator a metal. A partly filled 4f shell has several states in r²SCAN, and a calculation can end in one that is up to 0.1 eV per atom above the lowest.", "A partly filled 5f shell has several states in r²SCAN, and a calculation can end in one that is up to 0.1 eV per atom above the lowest, with another gap and another ranking of the magnetic orders. In our tests, r²SCAN's volumes for metals with moments on uranium, plutonium or americium ran from 6% too small to 15% too large.", "The ground state's moments on protactinium are the spins alone, without the orbital moments that spin–orbit coupling brings. The real moments on protactinium, and their order, may be quite different, and in many such metals they vanish.", "DFT can miss strong correlation in the 5f bands of protactinium, so the real states at the Fermi level may be quite different.", "r²SCAN+rVV10 can give a metal moments that are too large, or that the real one lacks, and can choose the wrong order."], "caution": "The crystal's structure or ground state is in some doubt; see the notes after the results.", "structure": {"cell": {"a": 8.043, "b": 13.932, "c": 8.85, "beta": 107.62}, "sites": [["Rb", "2a", 0, 0, 0], ["Rb", "4g", 0, 0.3311, 0], ["Ce", "4h", 0, 0.1659, 0.5], ["Pa", "2d", 0, 0.5, 0.5], ["Te", "4i", 0.2435, 0, 0.7095], ["Te", "8j", 0.2327, 0.3363, 0.7082]], "relaxed_in": "r²SCAN+rVV10", "starting_structure": "a calculated one from the Alexandria database"}, "values": {"filled_shells": {"Rb 4p": {"electrons_per_atom": 6.0, "centre_eV": -12.7, "lower_mark_eV": -12.9, "upper_mark_eV": -12.3}, "Ce 5d": {"electrons_per_atom": 1.7, "centre_eV": null, "lower_mark_eV": null, "upper_mark_eV": -2.3}, "Ce 4f": {"electrons_per_atom": 1.3, "centre_eV": -0.9, "lower_mark_eV": -2.1, "upper_mark_eV": -0.5}, "Pa 6d": {"electrons_per_atom": 2.3, "centre_eV": null, "lower_mark_eV": null, "upper_mark_eV": -2.9}, "Pa 5f": {"electrons_per_atom": 2.0, "centre_eV": -0.75, "lower_mark_eV": -2.9, "upper_mark_eV": -0.1}, "Te 5s": {"electrons_per_atom": 1.7, "centre_eV": -11.54, "lower_mark_eV": -12.2, "upper_mark_eV": -11.3}, "Te 5p": {"electrons_per_atom": 4.7, "centre_eV": -3.2, "lower_mark_eV": -4.1, "upper_mark_eV": -2.4}}, "states_at_the_fermi_level_per_eV_per_atom": 0.66, "mean_states_per_eV_per_atom_in_ranges_from_the_fermi_level": {"−1.5 to 0 eV": 0.22, "−0.3 to 0 eV": 0.27, "0 to 0.3 eV": 1.32, "0 to 1.5 eV": 2.05}, "shares_at_the_fermi_level_percent": {"Ce 4f": 45, "Pa 5f": 29, "Ce 5d": 12, "Pa 6d": 7, "Te 5p": 3, "the rest": 4}, "states_at_the_fermi_level_per_eV_per_atom_of_its_element": {"Ce 5d": 0.47, "Ce 4f": 1.79, "Pa 6d": 0.54, "Pa 5f": 2.33, "Te 5s": 0.003, "Te 5p": 0.033}}, "ground_state": {"method": "r²SCAN+rVV10", "program": "our DFT code", "energy_above_hull_meV_per_atom": 11, "magnetic_order": "ferromagnetic", "kind_of_order_is_decided_in_this_method": false}, "notes_on_the_results": {"notes": ["Part of Ce 5d lies far down, among the s bands, which pull its lower mark down to −9.8 eV, and can pull its centre too, which comes out at −3.82 eV, so neither is given as a value.", "Part of Pa 6d lies far down, among the s bands, which pull its lower mark down to −11.4 eV, and can pull its centre too, which comes out at −4.33 eV, so neither is given as a value.", "Within 1.5 eV of the Fermi level the density of states, per eV and atom and averaged over about 0.1 eV, is highest (4.75) at +1.20 eV. It stays above half of that from +0.98 to +1.43 eV. Unaveraged, it is under 0.002, as in a gap or a very light band, from about −1.97 to −0.87 eV.", "The remaining notes are on the crystal's structure and ground state.", "The magnetic order is undecided, since an order that lay near or below parallel spins in rougher runs has no final run on this structure.", "A distortion to a lower symmetry shifts atoms by up to 0.01 Å, which is averaged out in the structure that is given."]}, "run_times": {"this_property": ["Our DFT code, r²SCAN+rVV10 single point with density of states, with its SCF unconverged (24 atoms, 75 k-points, 360-point k-mesh for the density of states, spin-polarised): 33 min on 16 vCPUs (Intel Xeon).", "Our DFT code, r²SCAN+rVV10 single point with density of states (24 atoms, 75 k-points, 360-point k-mesh for the density of states, spin-polarised): 30 min on 32 vCPUs (Intel Xeon).", "Together these used 25 vCPU-hours."]}}